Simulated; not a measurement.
{"formula": "CsTlV2O6", "space_group": "C2/c", "property": "relaxed structure and formation energy", "method": {"name": "r²SCAN", "program": "our DFT code", "known_error": "On oxides and halides in our tests, it missed measured formation enthalpies by 0.07 eV per atom and volumes by 1% on average."}, "notes": ["A learned potential took the relaxation's first steps, and DFT finished it. No distortion of lower symmetry was looked for, except any that an order of spins or orbitals brings, so the crystal may be unstable against one.", "The values with spin–orbit coupling rest on a further run, with no atom moved. All the others leave it out. In our tests on six compounds, our DFT code and VASP differed by 0.01 eV per atom on average in the coupling's effect on the formation energy.", "The hull is built from a list of measured and predicted phases of these elements, in the same method. Most of those were relaxed by a learned potential and then loosely by DFT, which in a few left the potential's cell as it was.", "In our tests the cohesive energies of 22 transition metals missed by 0.4 eV per atom on average, and a compound carries its elements' errors in proportion.", "Without spin–orbit coupling, which lowers free atoms of Tl, Pb, Bi and Po, the cohesive energy is too high.", "A label such as O1 counts that element's sites, in the structure's order.", "The formation energy is relative to bcc Cs, hcp Tl, bcc V and O₂ molecules.", "Our list of phases has no other structure of this formula, so none was compared.", "In a chromate or an alkali metal's vanadate, the gap in r²SCAN can be too wide, as four were by 15 to 23% in our tests."], "values": {"formation_energy_eV_per_atom": -2.326, "energy_above_hull_meV_per_atom": 6, "cohesive_energy_eV_per_atom": 5.24, "band_gap_eV": 3.01, "gap_is_direct": false, "least_direct_gap_eV": 3.15, "density_g_per_cm3": 4.64, "volume_Å3_per_atom": 19.14, "magnetic_order": "none", "formation_energy_with_spin_orbit_eV_per_atom": -2.308, "band_gap_with_spin_orbit_eV": 2.98, "least_direct_gap_with_spin_orbit_eV": 3.14, "dimensions_of_bonding": 3, "is_polar": false, "nearest_neighbours_Å": {"V–O": 1.63, "Tl–O": 2.74, "Cs–O": 3.11}, "neighbours": {"Cs": "10 O at 3.11 to 3.47 Å [2 more O at 4.07 Å]", "Tl": "6 O (2 at 2.74, 2 at 2.90 and 2 at 2.92 Å)", "V": "4 O (1 at 1.63, 1 at 1.65 and 2 at 1.80 Å) [VO₄ tetrahedron, uneven bonds]", "O1": "1 V at 1.65 Å, 2 Tl at 2.74 and 2.90 Å and 1 Cs at 3.11 Å", "O2": "1 V at 1.63 Å, 1 Tl at 2.92 Å and 2 Cs at 3.25 and 3.47 Å", "O3": "2 V at 1.80 Å (143° apart) and 2 Cs at 3.21 and 3.29 Å"}, "shortest_distances_of_other_pairs_Å": {"V–V": 3.41, "Tl–Tl": 3.77, "Cs–Tl": 3.81, "Tl–V": 3.83, "Cs–V": 3.95}, "lowest_mixture_of_other_formulas": [{"formula": "Cs3V5O14", "space_group": "P31m", "share_of_atoms": 0.55, "formation_energy_eV_per_atom": -2.556, "structure_is_by_analogy": true}, {"formula": "Tl4V2O7", "space_group": "P-3m1", "share_of_atoms": 0.325, "formation_energy_eV_per_atom": -1.869, "structure_is_from": "the Materials Project"}, {"formula": "CsVO3", "space_group": "Pbcm", "share_of_atoms": 0.125, "formation_energy_eV_per_atom": -2.556, "structure_is_from": "the Materials Project"}], "energy_above_that_mixture_meV_per_atom": 6}, "structure": {"cell": {"a": 11.178, "b": 11.945, "c": 5.754, "beta": 94.73}, "sites": [["Cs", "4e", 0, 0.1883, 0.25], ["Tl", "4e", 0, 0.6023, 0.25], ["V", "8f", 0.217, 0.0769, 0.7759], ["O", "8f", 0.1351, 0.4133, 0.2006], ["O", "8f", 0.1557, 0.2009, 0.7524], ["O", "8f", 0.1659, 0.0055, 0.0249]], "relaxed_in": "r²SCAN", "before_relaxation": {"source": "a calculated one from the Alexandria database", "space_group": "C2/c", "cell": {"a": 11.501, "b": 12.065, "c": 5.915, "beta": 96.55}, "sites": [["Cs", "4e", 0, 0.1877, 0.25], ["Tl", "4e", 0, 0.6014, 0.25], ["V", "8f", 0.217, 0.0764, 0.777], ["O", "8f", 0.1357, 0.4124, 0.1913], ["O", "8f", 0.1541, 0.2007, 0.7441], ["O", "8f", 0.1677, 0.0076, 0.0257]]}}, "notes_on_the_results": {"notes": ["No moments survive from a start with parallel spins.", "The band gap is indirect, from a point near k = (0.13, 0, 0.46) to the zone-boundary point k = (0, 1, 0). The least direct gap lies at a point near k = (0.48, 0, 0.01). Here k is in the reciprocal axes of the conventional cell."]}, "run_times": {"relaxation_and_ground_state": ["The learned potential PET-OMat, first guess at the structure, which DFT may not use (20 atoms): 8 s on 4 vCPUs (AMD EPYC).", "Our DFT code, r²SCAN single point, 2 runs (20 atoms): 20 s (16 k-points) and 63 s (24 k-points, spin-polarised) on 4 vCPUs.", "Our DFT code, r²SCAN single point (20 atoms, 120 k-points): 16 s on 16 vCPUs (AMD EPYC).", "Our DFT code, r²SCAN relaxation (20 atoms, 24 k-points, 10 steps): 34 s on 16 vCPUs (AMD EPYC).", "Our DFT code, r²SCAN single point with band energies, 3 runs (20 atoms, 24 k-points): from 12 s (bands at 22 k-points) to 17 s (bands at 65 k-points) on 16 vCPUs (AMD EPYC), summing to 41 s.", "Our DFT code, r²SCAN+SOC single point with band energies (20 atoms, 16 k-points, bands at 12 k-points): 1.8 min on 16 vCPUs (AMD EPYC).", "Together these used 59 vCPU-minutes."]}}